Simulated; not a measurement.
{"formula": "Cs3Na3CdBr8", "space_group": "R-3m", "property": "orbital make-up of the electronic states", "method": {"name": "r²SCAN+rVV10, with Löwdin's projections of the states", "program": "our DFT code", "known_error": "In our tests on 61 crystals, our DFT code and VASP agreed within 0.05 eV on a centre and 1 point on a share nine times in ten, but another choice of orbitals often changes a share by 10 to 60% of itself, and typically moves a centre by 0.1 eV, or by 0.3 for an early metal's d and 0.7 for a metal's p."}, "notes": ["Our DFT code projects the states on free atoms' orbitals, made orthogonal by Löwdin's method, and our own script averages over energy, so counts and shares are approximate.", "A shell's centre is the mean energy of the middle 80% of its filled states, over all its element's atoms, and its marks are the means around their 10% and 90% points. Its count includes its share of the bonds, so a formally empty shell has one too.", "In our tests against measurement (in arXiv:1505.05245 and arXiv:2007.11150), r²SCAN put the d states of Zn and Cd 1.6 to 3.2 eV too high.", "Energies are from the valence-band top, and states are counted down to −17 eV. A shell may have gaps between its marks, so its centre is a mean and needn't be a level. Weight in a distant band can pull a mark far out, and the centre too.", "The shares of the highest filled and the lowest empty state are means over any states that are degenerate with them. Those within 0.3 eV can differ, since a flatter band nearby can outweigh that state.", "The empty d shell of Cs isn't projected on, so the other atoms' shares take in part of that weight.", "These states are calculated without spin–orbit coupling, which would split Br 4p and Cs 5p.", "The remaining notes are on the crystal's structure and ground state.", "The gap of a halide in r²SCAN+rVV10 is typically 25 to 35% too narrow, by our tests."], "caution": "Some of these results are doubtful; see the notes after them.", "values": {"filled_shells": {"Cs 5p": {"electrons_per_atom": 6.0, "centre_eV": -6.74, "lower_mark_eV": -7.1, "upper_mark_eV": -6.6}, "Cd 4d": {"electrons_per_atom": 10.0, "centre_eV": -6.63, "lower_mark_eV": -6.7, "upper_mark_eV": -6.5}, "Br 4p": {"electrons_per_atom": 5.7, "centre_eV": -0.75, "lower_mark_eV": -1.8, "upper_mark_eV": -0.2}}, "shares_within_0.3_eV_of_the_valence_band_top_percent": {"Br 4p": 97, "Cd 4d": 1, "the rest": 2}, "shares_within_0.3_eV_of_the_conduction_band_bottom_percent": {"Br 4p": 17, "the rest": 83}, "shares_of_the_highest_filled_state_percent": {"Br 4p": 96, "Cd 4d": 3, "the rest": 1}, "shares_of_the_lowest_empty_state_percent": {"Br 4p": 14, "the rest": 86}}, "structure": {"cell": {"a": 8.658, "c": 24.654}, "sites": [["Cs", "9d", 0.5, 0, 0.5], ["Na", "9e", 0.5, 0, 0], ["Cd", "3a", 0, 0, 0], ["Br", "6c", 0, 0, 0.2681], ["Br", "18h", 0.1574, 0.8426, 0.0625]], "relaxed_in": "r²SCAN+rVV10", "starting_structure": "a calculated one from the Alexandria database"}, "ground_state": {"method": "r²SCAN+rVV10", "program": "our DFT code", "energy_above_hull_meV_per_atom": 63, "magnetic_order": "none"}, "notes_on_the_results": {"notes": ["The highest energy at which Cs 5p holds most of the states is −6.48 eV, and the next band begins 3.45 eV above that.", "The rest of the states lies in shells that aren't named, such as most elements' outer s, or in no orbital, as between the atoms. At the conduction-band bottom it is so large that the named shells are a poor description. Most metals' empty p shells aren't projected on, so their neighbours' counts and shares take in part of that weight."]}, "run_times": {"this_property": ["Our DFT code, r²SCAN+rVV10 single point with density of states (15 atoms, 4×4×4 k-mesh, 8×8×8 k-mesh for the density of states): 25 s on 16 vCPUs (Intel Xeon)."]}}